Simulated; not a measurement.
{"formula": "YSc2Ag4Si4", "space_group": "Immm", "property": "Bader charges", "method": {"name": "r²SCAN, with Bader's analysis of the density", "program": "our DFT code", "known_error": "In our tests on over 100 crystals, our DFT code's and VASP's mean charges of an element differed by 0.01 e in the median, and by about 0.3 e at most, in perchlorates, where our DFT code's match a calculation with all the electrons."}, "notes": ["Sites are numbered by element in the order of the structure's list, and are given only where an element's atoms differ by 0.05 e or more.", "A Bader charge is not an oxidation state: in a salt it's usually smaller, and in an alloy it also counts how the atoms share the space.", "Our own script averages the atoms' charges, and gives any maximum of the density on a bond between two like atoms of a non-metal or metalloid to those atoms.", "Electrons between the atoms, as in an electride, count as an atom's unless the density has a maximum there."], "values": {"mean_charges_e": {"Y": 1.7, "Sc": 1.58, "Ag": -0.53, "Si": -0.68}, "charges_of_unlike_sites_e": {"Si1": -0.98, "Si2": -0.39}, "mean_basin_volumes_Å3": {"Y": 16.4, "Sc": 11.6, "Ag": 19.5, "Si": 20.1}}, "structure": {"cell": {"a": 4.098, "b": 7.019, "c": 13.762}, "sites": [["Y", "2a", 0, 0, 0], ["Sc", "4j", 0.5, 0, 0.3777], ["Ag", "8l", 0, 0.3006, 0.3301], ["Si", "4h", 0, 0.1707, 0.5], ["Si", "4i", 0, 0, 0.2214]], "relaxed_in": "r²SCAN", "starting_structure": "a calculated one from the Open Quantum Materials Database"}, "ground_state": {"method": "r²SCAN", "program": "our DFT code", "energy_above_hull_meV_per_atom": 33, "magnetic_order": "none"}, "run_times": {"this_property": ["Our DFT code, r²SCAN single point with Bader charges (11 atoms, 432 k-points): 35 s on 4 vCPUs (AMD EPYC)."]}}